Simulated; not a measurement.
{"formula": "SrCa3(CO3)4", "space_group": "R32", "property": "refractive index and optical absorption", "method": {"name": "r²SCAN by independent particles, moved to HSE06's gap, without excitons, local fields, phonons or spin–orbit coupling", "program": "dft", "known_error": "In our tests on 54 crystals with direct gaps over 1.2 eV, it missed the refractive index measured below the gap by 3% on average, while Abbe numbers were about a quarter too high, and absorption near the edge was often only half the measured."}, "notes": ["Local fields, which are strong in a molecule or a molecular ion, would lower the index most along its bonds, and can halve the birefringence, though they hardly changed a carbonate's.", "The onsets share the error of HSE06's gap. In our tests on 19 crystals other than halides to which it gave over 6 eV, HSE06 missed the measured gap, mostly an edge of absorption, by 0.65 eV on average, and was usually too narrow.", "Coordinates of k are in the reciprocal axes of the conventional cell.", "The remaining notes are on the crystal's structure and ground state.", "The gap in r²SCAN is typically 20 to 30% too narrow, by our tests."], "values": {"refractive_index_at_long_wavelengths": 1.6, "electronic_permittivity": 2.58, "refractive_index_at_589_nm": 1.62, "refractive_index_at_589_nm_by_polarisation": {"across c": 1.67, "along c": 1.51}, "birefringence_at_long_wavelengths": 0.152, "birefringence_at_589_nm": 0.16, "abbe_number": 65, "onset_of_direct_absorption_at_1_per_μm_eV": 7.24, "onset_above_band_gap_eV": 0.39, "onset_of_direct_absorption_at_10_per_μm_eV": 8.28, "direct_absorption_at_589_nm_per_μm": 0, "efficiency_of_an_ideal_solar_cell_0.5_μm_thick_by_direct_absorption_percent": 0.0}, "structure": {"cell": {"a": 10.159, "c": 8.736}, "sites": [["Sr", "3a", 0, 0, 0], ["Ca", "9d", 0.5324, 0, 0], ["C", "3b", 0, 0, 0.5], ["C", "9e", 0.466, 0, 0.5], ["O", "9e", 0.5929, 0, 0.5], ["O", "9e", 0.8735, 0, 0.5], ["O", "18f", 0.0072, 0.2064, 0.8262]], "relaxed_in": "r²SCAN", "starting_structure": "a calculated one from the Alexandria database"}, "ground_state": {"method": "r²SCAN", "program": "dft", "energy_above_hull_meV_per_atom": 19, "magnetic_order": "none"}, "notes_on_the_results": {"notes": ["Every transition is moved up by 1.24 eV, which makes the least direct gap 6.85 eV, as in HSE06. That is also its band gap.", "The transition across r²SCAN's least direct gap, at a point near k = (0, 0, 0.23), is forbidden or nearly so: its Kane energy 2|p|²/m is under 0.01 eV. The first transition at that point whose mean Kane energy is 1 eV or more lies 1.59 eV higher.", "Direct absorption that is under 1 per μm, but can still matter in a thick piece, begins at the least direct gap of 6.85 eV.", "Some polarisation reaches 1 per μm at 7.23 eV, and at 7.44 eV all of them do, a spread of 0.21 eV. By axis, it is first reached at 7.23 eV across c and 7.44 eV along c.", "Up to 14 eV, the mean ε₂, smoothed, has 5 peaks, of which the lowest in energy and the most prominent are 0.39 at 7.5 eV, 5.0 at 9.0 eV, 2.6 at 10.5 eV and 2.1 at 12.6 eV.", "The mean indices, the absorption, its onsets and the efficiency are from n and k averaged over the three principal polarisations, whose permittivities are the eigenvalues of the complex tensor. The electronic permittivity is the mean of those eigenvalues in the static limit, and so needn't be the mean index squared."]}, "run_times": {"this_property": ["HSE06 single point with band energies (20 atoms, 3×3×3 k-mesh, bands at 5 k-points): 33 s on 16 vCPUs (AMD EPYC).", "r²SCAN single point with independent-particle optics, 2 runs (20 atoms, 80 k-points): 26 s (1 k-point for the optics, 60 empty bands) and 4.2 min (82 empty bands) on 4 vCPUs (AMD EPYC).", "Together these used 28 vCPU-minutes."]}}